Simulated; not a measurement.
{"title": "On LiF(100), SiBr(CH₃)₃ hands one Br to one Li atom, and leaves with one of the surface's halogen atoms", "sort": "barrier of a ligand exchange", "process": "A model of a step in thermal atomic layer etching. Materials and reagents are varied systematically, so this pair needn't be a known or workable etch.", "equation": "F* + SiBr(CH₃)₃ → Br* + SiF(CH₃)₃", "notation": "A star marks what is bound to the surface. Each gas is the one written molecule, though some would condense or form dimers, as those of Al and Ga do strongly.", "surface": "LiF(100). The reacting atom is one of the top Li atoms, chosen for its low coordination. It starts with 5 F as neighbours, of which no F is terminal. Only paths that hand the ligand to that atom were searched.", "series": [{"series": "On fluorides and fluorinated surfaces, SiBr(CH₃)₃ hands one Br to a metal atom, and leaves with one of the surface's halogen atoms", "what_changes": "the surface", "here": "LiF(100)"}, {"series": "On LiF(100), a reagent hands one Br to one Li atom, and leaves with one of the surface's halogen atoms", "what_changes": "the reagent", "here": "SiBr(CH₃)₃"}, {"series": "On LiF(100), Si(CH₃)₃L hands one L to one Li atom, and leaves with one of the surface's halogen atoms", "what_changes": "the ligand L", "here": "Br"}], "method": {"slab": "The slab was cut from the crystal, at r²SCAN+rVV10's lattice, as a stoichiometric and nonpolar one whose ending the learned potential PET-MAD chose. Both its sides were relaxed in r²SCAN+rVV10 before its lowest atoms were held. For this record DFT relaxed all but the 60 held atoms of the slab's 150 (Li₇₅F₇₅), in a periodic cell of 11.58 by 11.58 Å at 118° (1.18 nm²) that is 27.5 Å high.", "dft": "Plane-wave PAW DFT, with a cutoff of 570 eV (around which the plane waves fade out), the Γ point alone, Gaussian smearing of 0.02 eV and a dipole correction. Each gas is one molecule in a box, at the same cutoff. Structures were converged on r²SCAN+rVV10's own forces, to 0.03 eV/Å unless a doubt says otherwise, by our optimiser, in which a learned potential only chooses the next point. Each energy is then a single point with a search for lower electronic states, magnetic ones included. The values in HSE06-D3(BJ), rev-vdW-DF2, RPBE and ωB97M-V are such single points on r²SCAN+rVV10's structures, and not those methods' own minima or saddles. RPBE has no dispersion term, so can put a state that dispersion binds, as it does a large adsorbed molecule, far too high.", "search": "Paths were searched with the potential PET-MAD (PET-MAD-S 1.6, learned from r²SCAN without spin), with D3(BJ) added. From 16 choices of reacting atoms it relaxed 206 poses with the bonds half made, tried to climb from 34 of them to saddles, and drove the bonds from 20 other starts, and found 18 paths, repeats included. The choices were of these sorts: Si goes to a bridging F of the same Li atom; Si goes to a bridging F that isn't bonded to that Li atom. 3 of the lowest paths were then tried in DFT. The record gives one that runs downhill from the gas if there is one, and otherwise the lowest, preferring those without side reactions. Each saddle has a negative curvature in DFT, and was followed down on both sides. A lower path, or another reaction altogether, may exist. Any barrier between the gas and the path's start wasn't searched for in DFT. Where a path's products lie above its saddle, it was ranked mostly by their energy in the potential. The potential also searched for deeper bound states, from about 30 starts in which the ligand had already passed. By the potential, none was deep enough for its rise to the products to exceed the path's largest.", "zero_point_terms": "They are harmonic, from the vibrations of 15 atoms at and around the reacting bonds, with all the others held. None is given for a value whose free molecule isn't wholly among those atoms.", "warnings": "The optimiser's points go through the program's interface for dynamics, which can warn of a trajectory's energy whenever the search jumps to an unrelated structure. A real change of electronic state at a given structure shows against its single point, and is then listed as a doubt."}, "known_errors": ["This sort missed our check against the temperatures at which chlorosilanes begin to exchange Cl for F on fluoride powders, which tests only an order. Over 14 cases, the path's highest point over the free reagent in r²SCAN+rVV10 put 16 of 22 like pairs (73%) in the measured order, where the mark was 75% and chance gives 50%. No other reagent or sort of surface was tested. Si(CH₃)₄, which doesn't react, lay above SiCl₄ on 5 of the 5 fluorides that have both values, where the mark was 5 of 6. No single step's measured barrier was found.", "A search with twice the effort and another seed led DFT to a highest saddle or a product over 0.1 eV lower in 8 of 28 repeated cases (by up to 1.19 eV), and to another sort of outcome in 3. On bare oxides alone, it found a lower one in 4 of 7. A finer k-mesh changed 14 cases' energies by 0.003 eV on average (0.4% of their mean size), and by at most 0.01.", "Molecules and crystals passed our check of the changes between like cases, against measured or tabulated enthalpies, which include the vibrations that these energies lack. r²SCAN+rVV10's mean errors, with their shares of the enthalpies' mean size, were 0.17 eV (5%) for 19 sublimations of halides, 0.10 eV (9%) for 13 gaseous dimers and adducts, 0.31 eV (33%) for 9 gas reactions that each exchange two to four F for Cl (half of it from InF₃ alone) and 0.33 eV (35%) for 4 reactions that form gaseous acetylacetonates. In the first two groups its values mostly lie above the enthalpies. On r²SCAN+rVV10's structures the four shares were 4, 8, 50 and 52% in HSE06-D3(BJ); 11, 10, 39 and 46% in rev-vdW-DF2; 43, 42, 41 and 53% in RPBE; 4, 5, 35 and 24% in ωB97M-V.", "Energies are electronic ones, extrapolated to no smearing, with no zero-point, thermal or entropy terms and no spin–orbit coupling. They hold for this slab and coverage, and the slab's size wasn't varied for this case."], "doubts": ["Some of these results are doubtful; see the notes after them."], "reacting_bonds": {"site_and_mechanism": "Si goes to a bridging F of the same Li atom", "bonds_to_form": ["Br152–Li52", "Si151–F123"], "bonds_to_break": ["Si151–Br152"], "bonds_free_to_break_or_stay": ["F123–Li52"]}, "outcome": "One saddle was found on the path. The step's largest rise is from the path's start to the products apart.", "values": [{"quantity": "barrier", "definition": "The energy of the saddle less that of the path's start.", "eV": {"r²SCAN+rVV10": 1.3, "HSE06-D3(BJ)": 1.31, "rev-vdW-DF2": 1.3, "RPBE": 1.52, "ωB97M-V": 1.31}, "agreement": "The slab's 4 methods with dispersion span 0.01 eV, or 1% of r²SCAN+rVV10's value.", "zero_point_term_to_add_eV": {"r²SCAN+rVV10": -0.01}}, {"quantity": "saddle's energy from the gas", "definition": "The energy of the saddle less that of the reactants apart. It's negative where the saddle lies below the gas's level.", "eV": {"r²SCAN+rVV10": 0.97, "HSE06-D3(BJ)": 0.72, "rev-vdW-DF2": 1.06, "RPBE": 1.86, "ωB97M-V": 0.99}, "agreement": "The slab's 4 methods with dispersion agree on the sign, and span 0.34 eV, or 35% of r²SCAN+rVV10's value. RPBE, without dispersion, has the same sign as r²SCAN+rVV10."}, {"quantity": "reverse barrier", "definition": "The energy of the saddle less that of the path's end.", "eV": {"r²SCAN+rVV10": 0.7, "HSE06-D3(BJ)": 0.76, "rev-vdW-DF2": 0.69, "RPBE": 0.84, "ωB97M-V": 0.74}, "agreement": "The slab's 4 methods with dispersion span 0.07 eV, or 10% of r²SCAN+rVV10's value.", "zero_point_term_to_add_eV": {"r²SCAN+rVV10": -0.04}}, {"quantity": "largest rise", "definition": "Each method's own largest rise from one state to a later one, between the reactants and the products, among the states that it calculated. In r²SCAN+rVV10 it's from the path's start to the products apart.", "eV": {"r²SCAN+rVV10": 1.75, "HSE06-D3(BJ)": 1.87, "rev-vdW-DF2": 1.56, "RPBE": 1.86, "ωB97M-V": 1.68}, "agreement": "The slab's 4 methods with dispersion span 0.31 eV, or 18% of r²SCAN+rVV10's value."}, {"quantity": "adsorption energy", "definition": "The energy of the path's start less that of the reactants apart. It's negative where the gas binds, before it reacts. Only places near the reacting sites were searched.", "eV": {"r²SCAN+rVV10": -0.33, "HSE06-D3(BJ)": -0.59, "rev-vdW-DF2": -0.24, "RPBE": 0.34, "ωB97M-V": -0.32}, "agreement": "The slab's 4 methods with dispersion agree on the sign, and span 0.35 eV, or 106% of r²SCAN+rVV10's value. RPBE, without dispersion, has the opposite sign to r²SCAN+rVV10."}, {"quantity": "reaction energy", "definition": "The energy of the products apart less that of the reactants apart. It's negative where the step releases energy. The surface after was relaxed from this path's end, and may not be in its lowest form.", "eV": {"r²SCAN+rVV10": 1.42, "HSE06-D3(BJ)": 1.29, "rev-vdW-DF2": 1.32, "RPBE": 1.06, "ωB97M-V": 1.36}, "agreement": "The slab's 4 methods with dispersion agree on the sign, and span 0.13 eV, or 9% of r²SCAN+rVV10's value. RPBE, without dispersion, has the same sign as r²SCAN+rVV10."}, {"quantity": "reaction energy before anything leaves", "definition": "The energy of the path's end less that of the reactants apart.", "eV": {"r²SCAN+rVV10": 0.27, "HSE06-D3(BJ)": -0.04, "rev-vdW-DF2": 0.37, "RPBE": 1.02, "ωB97M-V": 0.25}, "agreement": "The slab's 4 methods with dispersion disagree on the sign, and span 0.41 eV, or 152% of r²SCAN+rVV10's value. RPBE, without dispersion, has the same sign as r²SCAN+rVV10."}, {"quantity": "desorption energy of what leaves", "definition": "The energy of the products apart less that of the path's end. It includes the surface's relaxation afterwards, and no barrier to it was searched for.", "eV": {"r²SCAN+rVV10": 1.15, "HSE06-D3(BJ)": 1.32, "rev-vdW-DF2": 0.95, "RPBE": 0.04, "ωB97M-V": 1.11}, "agreement": "The slab's 4 methods with dispersion agree on the sign, and span 0.37 eV, or 32% of r²SCAN+rVV10's value. RPBE, without dispersion, has the same sign as r²SCAN+rVV10."}, {"quantity": "reaction energy once the surface has settled", "definition": "The same equation's energy, with the surface after in the lowest form that a separate search found for the ligand on that atom. It was relaxed by DFT, at a cutoff of 570 eV throughout, and no path to it was calculated. This record's doubts don't cover that form.", "eV": {"r²SCAN+rVV10": -0.1, "rev-vdW-DF2": 0.03, "RPBE": 0.12, "HSE06-D3(BJ)": -0.24, "ωB97M-V": -0.13}, "agreement": "The slab's 4 methods with dispersion lie on both sides of zero, and span 0.27 eV. RPBE, without dispersion, has the opposite sign to r²SCAN+rVV10."}], "states": {"about": "All of these are r²SCAN+rVV10's, unless a key names another method. An atom's number is its place in the cell, and a bonded neighbour is any atom within about 1.3 times the sum of the covalent radii, which at a saddle can be a mere contact. Energies count from the surface before the step, with any arriving gas far away. An imaginary wavenumber is from DFT's curvature along a direction that the optimiser's model gave, so its size is a lower limit. A slab's gap and edges are those of the whole thin slab at its k-points, surface states and underside included, so they aren't the material's own. Where a molecule has no bound empty level, its LUMO is a state of its box. The dipole is the whole cell's, and is positive where its positive end is on top. A bond is called parted once it's over a fifth longer than at first, so its atoms can still be bonded neighbours.", "in_order": [{"state": "the surface before the step", "is": "a minimum", "lengths_Å": {"F123–Li52": 1.99}, "bonded_neighbours_Å": {"Li52": "F110 1.95, F129 1.99, F124 1.99, F122 1.99, F123 1.99", "F123": "Li62 1.98, Li56 1.99, Li52 1.99, Li53 1.99, Li54 2.00"}, "bader_charges_e": {"Li52": 0.92, "F123": -0.91}, "gap_eV": {"r²SCAN+rVV10": 7.77, "HSE06-D3(BJ)": 8.75}, "band_edges_from_the_vacuum_eV": {"r²SCAN+rVV10": {"highest_filled": -8.18, "lowest_empty": -0.41}, "HSE06-D3(BJ)": {"highest_filled": -9.27, "lowest_empty": -0.53}}, "dipole_e_Å": -0.02}, {"state": "the arriving gas", "is": "a molecule of SiC₃H₉Br", "lengths_Å": {"Si151–Br152": 2.25}, "bonded_neighbours_Å": {"Si151": "C153 1.86, C157 1.86, C161 1.86, Br152 2.25", "Br152": "Si151 2.25"}, "bader_charges_e": {"Si151": 2.9, "Br152": -0.76}, "homo_lumo_gap_eV": {"r²SCAN+rVV10": 6.69, "HSE06-D3(BJ)": 6.89}}, {"state": "the path's start", "is": "a minimum", "energy_eV": -0.33, "lengths_Å": {"Br152–Li52": 3.42, "Si151–F123": 3.66, "Si151–Br152": 2.26, "F123–Li52": 2.0}, "bonded_neighbours_Å": {"Li52": "F124 1.98, F122 1.99, F110 1.99, F123 2.00, F129 2.00", "F123": "Li56 1.99, Li62 1.99, Li53 2.00, Li54 2.00, Li52 2.00", "Si151": "C161 1.86, C157 1.86, C153 1.87, Br152 2.26", "Br152": "Si151 2.26"}, "bader_charges_e": {"Li52": 0.92, "F123": -0.91, "Si151": 2.89, "Br152": -0.75, "sum over the atoms from the gas": 0.0}, "gap_eV": {"r²SCAN+rVV10": 6.37, "HSE06-D3(BJ)": 6.73}, "dipole_e_Å": 0.08}, {"state": "the saddle", "is": "a saddle", "energy_eV": 0.97, "lengths_Å": {"Br152–Li52": 2.49, "Si151–F123": 1.9, "Si151–Br152": 2.57, "F123–Li52": 2.43}, "angles_deg": {"Si151–Br152–Li52": 92, "F123–Li52–Br152": 72, "Br152–Si151–F123": 79, "Li52–F123–Si151": 113}, "imaginary_wavenumber_per_cm": 100, "bonded_neighbours_Å": {"Li52": "F122 1.89, F129 2.01, F124 2.03, F110 2.16, F123 2.43, Br152 2.49", "F123": "Si151 1.90, Li56 2.14, Li62 2.23, Li53 2.37, Li52 2.43", "Si151": "C153 1.87, C161 1.89, C157 1.90, F123 1.90, Br152 2.57", "Br152": "Li52 2.49, Si151 2.57"}, "bader_charges_e": {"Li52": 0.91, "F123": -0.92, "Si151": 2.9, "Br152": -0.73}, "gap_eV": {"r²SCAN+rVV10": 5.09, "HSE06-D3(BJ)": 5.51}, "dipole_e_Å": -0.53, "other_bonds_since_the_reactants": "Li56–C157 and Li56–H158 formed, and Li54–F123 parted"}, {"state": "the path's end", "is": "a minimum", "energy_eV": 0.27, "lengths_Å": {"Br152–Li52": 2.61, "Si151–F123": 1.69, "Si151–Br152": 4.11, "F123–Li52": 2.58}, "bonded_neighbours_Å": {"Li52": "F122 1.83, F129 1.98, F124 2.10, Br152 2.61", "F123": "Si151 1.69, Li56 2.21, Li53 2.34, Li62 2.38", "Si151": "F123 1.69, C153 1.84, C161 1.84, C157 1.85", "Br152": "Li58 2.59, Li52 2.61"}, "bader_charges_e": {"Li52": 0.91, "F123": -0.92, "Si151": 3.03, "Br152": -0.87}, "gap_eV": {"r²SCAN+rVV10": 4.48, "HSE06-D3(BJ)": 4.88}, "dipole_e_Å": -0.42, "other_bonds_since_the_reactants": "Li58–Br152 formed, and Li52–F110, Li54–F123 and Li62–F123 parted"}, {"state": "the surface after the step", "is": "a minimum", "lengths_Å": {"Br152–Li52": 2.47}, "bonded_neighbours_Å": {"Li52": "F122 1.83, F129 1.99, F124 2.15, Br152 2.47", "Br152": "Li52 2.47, Li58 2.53"}, "bader_charges_e": {"Li52": 0.91, "Br152": -0.89}, "gap_eV": {"r²SCAN+rVV10": 4.07, "HSE06-D3(BJ)": 4.52}, "band_edges_from_the_vacuum_eV": {"r²SCAN+rVV10": {"highest_filled": -6.0, "lowest_empty": -1.93}, "HSE06-D3(BJ)": {"highest_filled": -6.52, "lowest_empty": -2.0}}, "dipole_e_Å": -0.98, "other_bonds_since_the_reactants": "Li58–Br152 formed, and Li52–F110 and Li58–F112 parted"}, {"state": "the leaving gas", "is": "a molecule of SiC₃H₉F", "lengths_Å": {"Si151–F123": 1.61}, "bonded_neighbours_Å": {"F123": "Si151 1.61", "Si151": "F123 1.61, C153 1.86, C161 1.86, C157 1.86"}, "bader_charges_e": {"F123": -0.88, "Si151": 3.06}, "homo_lumo_gap_eV": {"r²SCAN+rVV10": 7.31, "HSE06-D3(BJ)": 7.63}}]}, "structures": {"about": "Positions in Å of the reacting groups and the atoms that hold them, with the vacuum along +z. The minima and saddles are r²SCAN+rVV10's. The slab is periodic in its plane, so two bonded atoms may be printed a cell apart.", "the path's start": "Li52 5.81 5.78 13.97; Li53 6.49 3.08 13.95; Li54 4.77 4.09 12.00; Li56 3.73 2.38 13.92; Li58 5.12 8.52 13.93; Li62 3.06 5.10 13.92; F110 5.79 5.79 11.98; F122 6.82 7.50 13.99; F123 4.76 4.08 13.99; F124 7.51 4.77 13.95; F129 4.09 6.82 13.99; Si151 4.27 4.06 17.63; Br152 6.38 4.73 17.17; C153 3.11 5.29 16.84; H154 3.60 5.84 16.03; H155 2.22 4.80 16.45; H156 2.79 6.03 17.58; C157 4.09 2.33 16.94; H158 3.04 2.11 16.72; H159 4.67 2.19 16.03; H160 4.44 1.60 17.67; C161 4.09 4.05 19.48; H162 4.25 5.05 19.89; H163 3.07 3.74 19.75; H164 4.79 3.36 19.94", "the saddle": "Li52 5.89 5.94 14.17; Li53 6.59 3.02 14.01; Li54 4.77 4.10 11.83; Li56 3.70 2.30 14.05; Li58 5.12 8.52 13.96; Li62 2.97 5.17 14.05; F110 5.76 5.75 12.02; F122 6.84 7.55 13.91; F123 4.64 4.00 14.95; F124 7.49 4.73 13.91; F129 4.08 6.79 13.98; Si151 4.33 4.00 16.82; Br152 6.19 5.77 16.63; C153 2.86 5.16 16.81; H154 3.11 6.14 16.40; H155 2.01 4.74 16.26; H156 2.52 5.32 17.84; C157 3.70 2.22 16.60; H158 2.84 2.15 15.93; H159 4.48 1.55 16.23; H160 3.38 1.84 17.56; C161 5.01 3.78 18.57; H162 5.23 4.72 19.06; H163 4.28 3.22 19.16; H164 5.93 3.19 18.55", "the path's end": "Li52 5.90 6.15 14.51; Li53 6.61 3.01 13.96; Li54 4.78 4.13 11.81; Li56 3.67 2.23 13.93; Li58 5.14 8.57 14.29; Li62 2.92 5.20 13.95; F110 5.77 5.75 11.93; F122 6.90 7.53 13.83; F123 4.68 3.92 14.92; F124 7.41 4.77 14.07; F129 4.07 6.70 13.97; Si151 4.44 3.72 16.59; Br152 5.69 7.63 16.64; C153 3.15 4.95 17.02; H154 3.48 5.97 16.77; H155 2.20 4.73 16.52; H156 2.96 4.94 18.10; C157 3.86 1.97 16.79; H158 2.93 1.74 16.26; H159 4.62 1.25 16.48; H160 3.67 1.80 17.86; C161 6.11 3.96 17.33; H162 6.47 4.98 17.18; H163 6.07 3.78 18.41; H164 6.84 3.25 16.91"}, "notes_on_the_results": {"doubts": ["This path leaves the surface 1.52 eV above its lowest form, so its reaction energy, and any rise to its products, overstate what the exchange has to cost."]}, "run_times": ["search for a molecule's low forms with the learned potential OrbMol-v2, 2 runs (14 atoms): 22 to 25 s each on 8 vCPUs (AMD EPYC, Intel Xeon).", "search for the step's paths with the learned potential PET-MAD and D3(BJ) (164 atoms): 6,233 s on 16 vCPUs (AMD EPYC).", "r²SCAN+rVV10 relaxation, with the learned potential PET-MAD choosing the steps, 5 runs (150 to 164 atoms): 31 to 177 s each on 16 vCPUs (AMD EPYC, Intel Xeon, Intel Xeon 6975P-C).", "r²SCAN+rVV10 single point, with a search for lower electronic states, 8 runs (150 to 164 atoms): 37 to 117 s each on 16 vCPUs (AMD EPYC, AMD EPYC 9755, Intel Xeon).", "r²SCAN+rVV10 relaxation of a molecule in the DFT code, with the learned potential PET-MAD choosing the steps, 3 runs (14 atoms): 24 to 32 s each on 8 vCPUs (AMD EPYC, Intel Xeon).", "r²SCAN+rVV10 single point of a molecule in the DFT code, with a search for lower electronic states, 5 runs (14 atoms): 28 to 63 s each on 8 vCPUs (AMD EPYC, AMD EPYC 9755, Intel Xeon).", "r²SCAN+rVV10 search for saddles and their ends in the DFT code, with the learned potential PET-MAD choosing the steps (164 atoms): 909 s on 16 vCPUs (AMD EPYC).", "rev-vdW-DF2 single point of a molecule in the DFT code, with a search for lower electronic states, 4 runs (14 atoms): 30 to 108 s each on 8 vCPUs (AMD EPYC, AMD EPYC 9755, Intel Xeon).", "RPBE single point of a molecule in the DFT code, with a search for lower electronic states, 4 runs (14 atoms): 14 to 47 s each on 8 vCPUs (AMD EPYC, AMD EPYC 9755, Intel Xeon).", "HSE06-D3(BJ) single point of a molecule in the DFT code, with a search for lower electronic states, 3 runs (14 atoms): 38 to 61 s each on 8 vCPUs (AMD EPYC, AMD EPYC 9755).", "ωB97M-V single point of a molecule in the DFT code, with a search for lower electronic states, 2 runs (14 atoms): 171 to 267 s each on 8 vCPUs (AMD EPYC 9755, Intel Xeon).", "rev-vdW-DF2 single point, with a search for lower electronic states, 2 runs (150 atoms): 28 to 40 s each on 16 vCPUs (AMD EPYC).", "RPBE single point, with a search for lower electronic states, 2 runs (150 atoms): 17 to 51 s each on 16 vCPUs (AMD EPYC, Intel Xeon).", "HSE06-D3(BJ) single point, with a search for lower electronic states (150 atoms): 21 s on one H200.", "ωB97M-V single point, with a search for lower electronic states (150 atoms): 25 s on one H200.", "rev-vdW-DF2 single points on 4 structures in the DFT code, with a search for lower electronic states (164 atoms): 278 s on 16 vCPUs (Intel Xeon 6975P-C).", "RPBE single points on 4 structures in the DFT code, with a search for lower electronic states (164 atoms): 123 s on 16 vCPUs (AMD EPYC).", "HSE06-D3(BJ) single points on 4 structures in the DFT code, with a search for lower electronic states (164 atoms): 62 s on one H100.", "ωB97M-V single points on 4 structures in the DFT code, with a search for lower electronic states (164 atoms): 100 s on one H100.", "r²SCAN+rVV10 force constants by finite differences in the DFT code, 5 runs (150 to 164 atoms): 1,331 to 3,351 s each on 16 vCPUs (AMD EPYC, Intel Xeon, Intel Xeon Platinum 8259CL).", "r²SCAN+rVV10 force constants by finite differences in the DFT code, 2 runs (14 atoms): 234 to 271 s each on 8 vCPUs (AMD EPYC 9755, Intel Xeon 6975P-C).", "search for bound states with the learned potential PET-MAD and D3(BJ) (164 atoms): 213 s on 16 vCPUs (Intel Xeon).", "search for low forms with the learned potential PET-MAD and D3(BJ) (150 atoms): 1,631 s on 16 vCPUs (AMD EPYC).", "HSE06-D3(BJ) single point, with a search for lower electronic states (150 atoms): 216 s on 16 vCPUs (Intel Xeon).", "ωB97M-V single point, with a search for lower electronic states (150 atoms): 703 s on 16 vCPUs (Intel Xeon).", "r²SCAN+rVV10 relaxation of a molecule in the DFT code, with the learned potential OrbMol-v2 choosing the steps, 2 runs (14 atoms): 19 to 38 s each on 16 vCPUs (AMD EPYC).", "HSE06-D3(BJ) single point of a molecule in the DFT code, with a search for lower electronic states (14 atoms): 12 s on one H100.", "ωB97M-V single point of a molecule in the DFT code, with a search for lower electronic states (14 atoms): 16 s on one H100.", "a run of the DFT code that needed more memory (14 atoms): 55 s on 8 vCPUs (AMD EPYC).", "ωB97M-V single point of a molecule in the DFT code, with a search for lower electronic states (14 atoms): 18 s on one H200."]}